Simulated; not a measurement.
{"step": "CH2N* → CH2* + N*", "face": "Cu(111)", "about": "Part of a network of reactions for the thermal atomic layer deposition of Cu on itself. The slab was cut from the crystal at rev-vdW-DF2's lattice (a = 3.608 Å), and is 6.2 Å thick, with its lowest 50% of atoms held. In rev-vdW-DF2's tests of this slab with Cl, CO and an adatom, a finer k-mesh than the energies' moved an energy of adsorption by up to 0.02 eV (1.4%), a wider cell (where the site was the same) by 0.03 eV (2.2%), and more held layers by 0.04 eV (3.0%), where the percentages are of those energies' mean size.", "method": "Plane-wave PAW DFT in our DFT code. rev-vdW-DF2 made the structures and vibrations, from starts that learned potentials proposed, and r²SCAN+rVV10, optB88-vdW and RPBE are single points on those structures. optB88-vdW is close kin to rev-vdW-DF2, so their agreement shows little, and RPBE has no dispersion, so it binds large fragments too weakly. A star marks what is adsorbed. Each fragment is alone in its cell on a clean face, where a film that grows is crowded and rough. Energies are electronic, with no zero-point energy unless they say so. The slab is Cu64, with its lowest 32 atoms held, in a cell of 0.90 nm² by 22.5 Å, with a dipole correction. Its k-mesh is 2×2 shifted for structures and 4×4 shifted for energies, which are extrapolated from a Gaussian smearing of 0.2 eV. Each energy had a search for lower electronic states. rev-vdW-DF2's also tested for a magnet, and the other methods have spin only where it found one. Wavenumbers are with the slab held still, so by the reduced mass the stretch of a bond to one of its atoms is too low, by up to about half where that atom is much the lighter. Reactants and products are each at their lowest found, and apart, from runs that aren't among those timed here. Atoms count as bonded within 1.22 times the sum of their covalent radii plus 0.1 Å, and hollows of different stacking aren't told apart.", "search": "The learned potential PET-MAD began 18 scans and 40 guesses with the bonds half made, and refined the lowest, which it also tried at 24 other places. Another learned potential climbed from 32 copies of the lowest tops. DFT tried 2 of the lowest paths, and a lower one may exist. Moves between sites and conformers are taken to be faster than the step. One calculator jumped between all these structures, which is the likely cause of any warning on its trajectory's energy.", "known_errors": ["Against 15 barriers of small molecules on Ru, Rh, Ir and NiAl, derived from measurements (three are those of functionals that match molecular beams, one of them RPBE), the mean absolute error was 0.41 eV (46% of the mean size) in rev-vdW-DF2, 0.50 (55%) in r²SCAN+rVV10, 0.35 (39%) in optB88-vdW and 0.16 (18%) in RPBE. On average rev-vdW-DF2 put the 7 from the gas 0.56 eV (77%) too low, the 5 splittings on the surface 0.29 eV (31%) too low and the 3 recombinations 0.28 eV (22%) too high. In rev-vdW-DF2, 29 differences between them of over 0.2 eV (0.87 on average) were 58% off, and 86% had the right sign. So rev-vdW-DF2 missed our pass mark (0.2 eV and 25%, with differences under 50% off and 85% right in sign). RPBE met it. Trends between faces are barely tested. No measured case had a halogen, a precursor or a large ligand, or was on Mo or a silicide.", "A random 162 steps were searched again on PET-MAD alone, about three times as hard and from another seed. In rev-vdW-DF2 its top was over 0.1 eV lower (about 14% of a typical barrier) in 24, and that much higher in 11. Only 10 of the lower ones were converged saddles that lead to the products, and those were at most 0.5 eV lower.", "As a test of the program alone, VASP made r²SCAN+rVV10 single points on the same structures for 1099 steps of smaller fragments without spin. Its barriers differed from our DFT code's by a mean 0.004 eV (0.6% of their mean size), and by at most 0.03."], "outcome": "The top is a saddle that was converged on DFT's forces, with a negative curvature along its mode. DFT relaxations from its two sides gave the structures before and after it. Those could stop at 0.05 eV/Å, so either may be a shelf and no true minimum.", "top_above_the_reactants_eV": {"rev-vdW-DF2": 2.31, "r²SCAN+rVV10": 2.26, "optB88-vdW": 2.37, "RPBE": 2.43, "range": "0.17 eV, 7% of their mean size (0.11 eV without RPBE)"}, "reaction_energy_eV": {"rev-vdW-DF2": 1.87, "r²SCAN+rVV10": 1.7, "optB88-vdW": 1.94, "RPBE": 2.02, "range": "0.32 eV, 17% of their mean size (0.24 eV without RPBE)", "signs": "agree"}, "rates": {"about": "By transition-state theory, at kT/h over the highest in free energy of the top and the two sides, with no tunnelling, diffusion or count of equivalent paths. Where two fragments meet, a constant is per site, and is to be multiplied by both coverages. The adsorbate's atoms vibrate harmonically on a rigid slab, with imaginary modes and those under 50 cm⁻¹ raised to that, which understates the entropy of what is loosely bound.", "°C": [200, 300, 400], "forward": {"rev-vdW-DF2_zero_point_change_to_the_top_eV": -0.09, "rev-vdW-DF2_prefactor_over_the_top_at_300_°C_per_s": "1.3e+12", "log10_rate_constant_per_s": {"rev-vdW-DF2": [-11.5, -7.4, -4.5], "r²SCAN+rVV10": [-11.0, -7.0, -4.1], "optB88-vdW": [-12.1, -7.9, -4.9], "RPBE": [-12.8, -8.4, -5.4], "range": [1.8, 1.4, 1.3], "range_without_RPBE": [1.1, 0.9, 0.8]}}, "backward": {"rev-vdW-DF2_zero_point_change_to_the_top_eV": 0.02, "rev-vdW-DF2_prefactor_over_the_top_at_300_°C_per_s": "4.2e+12", "log10_rate_constant_per_s": {"rev-vdW-DF2": [7.8, 8.6, 9.2], "r²SCAN+rVV10": [6.5, 7.5, 8.3], "optB88-vdW": [7.9, 8.8, 9.3], "RPBE": [8.1, 8.9, 9.4], "range": [1.6, 1.4, 1.1], "range_without_RPBE": [1.4, 1.3, 1.0]}}}, "in_rev-vdW-DF2": {"apart": {"CH2N*": "N to 3 Cu", "CH2*": "C to 3 Cu", "N*": "N to 3 Cu"}, "along_the_path": {"before": {"eV_against_the_top_on_the_structures_mesh": -2.42, "parting_C1–N4_Å": 1.3, "bonded": "N to 3 Cu"}, "top": {"eV_against_the_top_on_the_structures_mesh": 0.0, "parting_C1–N4_Å": 2.18, "bonded": "C to 3 Cu; N to 3 Cu"}, "after": {"eV_against_the_top_on_the_structures_mesh": -0.24, "parting_C1–N4_Å": 2.92, "bonded": "C to 3 Cu; N to 3 Cu"}}, "at_the_top": {"bonds_to_the_slab_Å": {"C1–Cu(s)": [1.98, 2.14, 2.16], "N4–Cu(s)": [1.87, 1.88, 1.92]}, "own_bonds_Å": {"C1–H2": 1.11, "C1–H3": 1.1}, "bader_charge_e": -1.09, "bader_charges_e": {"C1": -0.39, "H2": 0.06, "H3": 0.08, "N4": -0.84}, "work_function_eV": {"clean": 5.02, "with_it": 4.93}, "d_band_centre_of_the_bonded_atoms_when_clean_eV": -2.44, "largest_move_of_a_slab_atom_Å": 0.16, "wavenumbers_cm-1": "275i 192 300 436 443 461 484 650 807 1331 2899 2997", "structure_Å": "C1 0.00 0.00 1.51; H2 0.17 -0.98 1.99; H3 -0.11 0.74 2.32; N4 2.15 -0.12 1.16; Cu(s) -0.31 -1.55 0.04; Cu(s) -1.52 0.65 0.15; Cu(s) 1.00 0.81 0.00; Cu(s) 2.30 -1.62 0.06; Cu(s) 3.56 0.72 0.16"}}, "run_times": ["a search for a fragment's poses with the learned potential PET-MAD (68 atoms): 144 s on 16 vCPUs (AMD EPYC).", "a search for a step's saddles with the learned potential PET-MAD (68 atoms): 282 s on 16 vCPUs (AMD EPYC).", "rev-vdW-DF2 search for a saddle and its ends in our DFT code, with the learned potential PET-MAD choosing the steps (68 atoms): 995 s on 16 vCPUs (Intel Xeon).", "rev-vdW-DF2 relaxation of a slab in our DFT code (64 atoms): 33 s on 16 vCPUs (AMD EPYC).", "rev-vdW-DF2 single point on a slab in our DFT code, with a search for lower electronic states, 3 runs (64 to 68 atoms): 61 to 1,021 s each on 16 vCPUs (AMD EPYC, Intel Xeon).", "r²SCAN+rVV10 single point on a slab in our DFT code, with a search for lower electronic states, 2 runs (64 to 68 atoms): 156 to 214 s each on 16 vCPUs (AMD EPYC).", "optB88-vdW single point on a slab in our DFT code, with a search for lower electronic states, 2 runs (64 to 68 atoms): 51 to 72 s each on 16 vCPUs (AMD EPYC).", "RPBE single point on a slab in our DFT code, with a search for lower electronic states, 2 runs (64 to 68 atoms): 42 to 44 s each on 16 vCPUs (AMD EPYC).", "searches for saddles and their ends with a learned potential, and not DFT (68 atoms): 11 s on one shared H100.", "rev-vdW-DF2 force constants of an adsorbate by finite differences in our DFT code (68 atoms): 414 s on 16 vCPUs (Intel Xeon)."]}